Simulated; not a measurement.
{"formula": "Rh5IrPt6", "space_group": "Immm", "property": "plasma frequency and Fermi velocity", "method": {"name": "r²SCAN", "program": "The DFT code and BoltzTraP2 26.3.1", "known_error": "In our tests on 28 metals, its plasma frequencies missed the measured ones by 13% in the median and were mostly too high, most of all in the magnets Fe and FeSn, at 1.7 and 2.6 times the measured."}, "notes": ["The sums over the Fermi surface are at 300 K, without spin–orbit coupling. The plasma frequency is Drude's, unscreened. All electrons are taken to have one mean free path λ, which isn't calculated. Correlations that make electrons heavier are left out."], "caution": "Some of these results are doubtful; see the notes after them.", "structure": {"cell": {"a": 3.877, "b": 7.731, "c": 11.636}, "sites": [["Rh", "2a", 0, 0, 0], ["Rh", "4i", 0, 0, 0.3335], ["Rh", "4j", 0.5, 0, 0.1659], ["Ir", "2d", 0.5, 0, 0.5], ["Pt", "4h", 0, 0.2494, 0.5], ["Pt", "8l", 0, 0.2505, 0.1666]], "relaxed_in": "r²SCAN", "starting_structure": "a calculated one from the Alexandria database"}, "values": {"plasma_frequency_eV": 7.05, "rms_fermi_velocity_1e5_m_per_s": 4.13, "resistivity_times_mean_free_path_1e-16_ohm_m2": 4.5, "lowest_plasma_frequency_eV": 7.02, "highest_plasma_frequency_eV": 7.07, "resistivity_times_mean_free_path_along_best_axis_1e-16_ohm_m2": 4.45, "resistivity_times_mean_free_path_along_worst_axis_1e-16_ohm_m2": 4.54}, "ground_state": {"method": "r²SCAN", "program": "dft", "energy_above_hull_meV_per_atom": 36, "magnetic_order": "none", "kind_of_order_is_decided_in_this_method": false}, "notes_on_the_results": {"notes": ["The plasma frequency is 7.07 eV along c, 7.06 along b and 7.02 along a, with a root mean square of 7.05. On their own k-mesh, these sums have 1.62 states per eV and atom at the Fermi level.", "The resistivity times λ is 4.45 × 10⁻¹⁶ Ω m² along a, 4.51 along b and 4.54 along c, with a harmonic mean of 4.50.", "These figures aren't quite converged: between the two densest k-meshes that were used, the lowest, the middle and the highest plasma frequency differ by 0.37, 0.40 and 0.34 eV, and their root mean square by 5%.", "A check of the slopes at some points suggests that the interpolation makes the plasma frequency about 4% too low.", "The remaining notes are on the crystal's structure and ground state.", "The magnetic order is undecided, since the lowest states are too close to rank with confidence."]}, "run_times": {"this_property": ["r²SCAN single point with band energies, 29 runs (12 atoms, 288 k-points): from 13 s (bands at 76 k-points) to 2.7 min (bands at 800 k-points) on 16 vCPUs (Intel Xeon), summing to 25 min.", "BoltzTraP2, band interpolation and Boltzmann transport, 4 runs (12 atoms): from 7 s (13 bands, 76 irreducible k-points) to 17 s (14 bands, 1,319 irreducible k-points) on 4 vCPUs (AMD EPYC), summing to 39 s.", "BoltzTraP2, band interpolation and Boltzmann transport, 2 runs (12 atoms, 14 bands): 46 s (3,789 irreducible k-points) and 7.3 min (11,197 irreducible k-points) on 32 vCPUs (AMD EPYC).", "Together these used 11 vCPU-hours."]}}